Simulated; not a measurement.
{"formula": "Zr3CoIr2Al3", "space_group": "P-62m", "property": "altermagnetism and spin splitting", "method": {"name": "r²SCAN", "program": "dft", "known_error": "Its classing of a given order agreed with a second analysis for all 137 antiferromagnets in our tests, so it is as sure as the calculated order and structure."}, "notes": ["The values leave out spin–orbit coupling.", "The remaining notes are on the crystal's structure and ground state.", "r²SCAN puts the magnetic metals Cr, Fe and Co too low in energy beside many of their compounds, so one that has been made can seem unstable, most of all where that element is among its competing phases.", "r²SCAN can give a metal moments that are too large, or that the real one lacks, and can choose the wrong order."], "values": {"is_altermagnet": false, "largest_spin_moment_within_a_sphere_μB": 0.58}, "structure": {"cell": {"a": 7.078, "c": 3.477}, "sites": [["Zr", "3f", 0.403, 0, 0], ["Co", "1a", 0, 0, 0], ["Ir", "2d", "1/3", "2/3", 0.5], ["Al", "3g", 0.7545, 0, 0.5]], "relaxed_in": "r²SCAN", "starting_structure": "a calculated one from the Open Quantum Materials Database"}, "ground_state": {"method": "r²SCAN", "program": "dft", "energy_above_hull_meV_per_atom": 55, "magnetic_order": "antiferromagnetic"}, "notes_on_the_results": {"notes": ["In the calculated order, spins are opposed in all of the Co–Co pairs at 3.48 Å. The real crystal's pattern can be another.", "It isn't an altermagnet, since a translation takes one spin's atoms to the other's, which makes the two spins' bands the same at every k-point. None of the orders that were searched is one."]}}